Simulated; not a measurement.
{"film": "hydrogenated amorphous silicon, with 10% H", "gas": "HBr", "bond": "Si–Si", "reaction": "Si–Si + HBr → Si–Br + H–Si", "method": "Plane-wave PAW DFT in VASP 6.6.1, at Γ, in fixed periodic cells with one molecule and no spin. The learned potential PET-MAD, with D3(BJ), proposed paths from each bond's roomiest sides, chose the bonds that DFT repeats, and chose the optimiser's steps. r²SCAN+rVV10 converged every minimum and saddle on its own forces at 400 eV, and relaxed down both sides of each saddle. Vibrations, and the energies that an outcome or a doubt quotes, are also at those settings. The other energies are single points at those structures, at 600 eV and with harder PAW datasets for most non-metals, in r²SCAN+rVV10, r²SCAN, rev-vdW-DF2 and PBE0-D3(BJ), of which the last three may prefer other structures. The top and the products were also tried as a triplet and with opposed spins, in r²SCAN+rVV10.", "cells": "The film is modelled by 6 periodic cells, with no surface, which were chosen from 20 for a low energy, a wide gap and few dangling bonds. First learned NEP potentials quenched them from the melt at a median of about 20 K/ps and a chosen density, with springs against gas molecules, and the learned PET-MAD-S 1.6 annealed those. r²SCAN, in an earlier build of our DFT code, then aged each by keeping whichever of over 100 local disturbances lowered it, and r²SCAN+rVV10 relaxed it to zero stress. This record uses 3 of them, with their atoms relaxed again in VASP.", "atoms_in_a_cell": {"H": 12, "Si": 108}, "check_against_measurements": "These reactions missed our check against the literature, which is thin, and covers only H₂O and H₂ at Si–O, Ge–O, Si–Si and Si–N. With zero-point energies, r²SCAN+rVV10's lowest energies of reaction were 0.5 to 1.6 eV under four measured enthalpies, in silica, a sodium silicate and amorphous silicon, with one sign right. That mean error of 1.1 eV, or 530% of their size, misses both our first mark of 35% and the looser 0.3 eV that replaced it. Looking afterwards, we found each measured value between our lowest and typical ones, so these quickly made cells' most strained bonds are probably weaker than those that such measurements see. Only two of three measured orders were right, as H₂ came out harder to free from silicon than from its nitride. Two barriers met their mark of 25% on average, which says little: H₂'s release from silicon was 36% too high, and SiO₂'s typical barrier for H₂O matched a value that a model only extrapolates from the growth of cracks.", "known_errors": "In 14 such reactions of small molecules, all four functionals put the top too low against CCSD(T), by 0.16 to 0.23 eV on average (12 to 18%). So their agreement doesn't bound the error, and a rate may be 10³ to 10⁴ times too high at 25 °C, though tunnelling would raise the true one. Their energies of reaction were 0.03 to 0.05 eV off (4 to 8%). At 26 bonds in films, none of them a sulphide or selenide, our second DFT code agreed in r²SCAN+rVV10 to about 0.01 eV (1 to 2%). So did a 2×2×2 mesh, but for In₂O₃ and silicon's Si–Si, where it was 0.05 to 0.08 eV higher (3 to 13%). The search can miss the molecule's lowest pose near a bond, which leaves a barrier too low. The rest is by the learned potential. In a cell twice as wide, tops moved by 0.05 eV on average (3%) and products by 0.08 eV (13%), mostly down. The choice of random bonds leaves a typical value unsure by about 0.2 eV (11% of a top, and 27% of an energy of reaction), and a lowest value depends on these cells' few most strained bonds. In eight cases of silicon's compounds with no metal, a search with twice the effort moved no lowest or median top or energy of reaction by over 0.07 eV (7% of their mean size).", "definitions": "The molecule H–Y splits across one of the film's bonds M–X, to give M–Y and X–H. Here M is Si, X is Si, and Y is the molecule's Br. Energies over the free gas include the strain of making room in a cell of fixed volume, which a surface would spare, and which can outweigh the bonds' own energies in a dense film or for a large molecule. The molecule reacts alone, inside the film. A second molecule, a surface, a charge or a radical can lower the barrier greatly. Other reactions, as where H goes to an atom that isn't bonded to M, weren't searched, and may be easier or end lower. These products too may lie lower once they have moved further apart. The top is the path's highest saddle, and the barrier counts from the lowest minimum found before it, which is usually the intact molecule near the bond or bound to M. Its way through the film to that minimum isn't included, and may be the slower step. The potential also proposed other forms of the molecule and of the products near the path's two ends, and the ways between those and the path weren't followed. The energy of reaction is that of the products' lowest form found. Where the film relaxed lower once the gas was taken away, energies count from that. Rates are for one bond, by harmonic transition-state theory, with no tunnelling or back reaction. Only the molecule, M, X and X's own H vibrate, none more softly than 60 cm⁻¹. A prefactor goes with the barrier as given, and so holds the zero-point term. The rate at 1 bar is the rate once there times the chance that a molecule is there, in equilibrium with an ideal gas, and free energies have each gas at 1 bar. The film needn't last at these temperatures.", "search": "The cells have 1260 such bonds, counting each from both ends. The potential searched 24 at random, and 24 more whose tops or products were their cell's lowest in a quicker look at the rest. At the random ones it found products that didn't last at 13, the molecule falling apart once it was put there at 4, a saddle at 2, other bonds reacting too or instead at 2, the molecule splitting at another bond first at 2 and no path at 1. Those counts aren't DFT's. At each bond with a barrier the potential then tried eight more poses of the intact molecule, and any in which the film had moved far or settled was passed over. DFT relaxed the lowest if it looked likely to add at least 0.08 eV and a tenth to the barrier, beyond any lasting change of the film at the path's start. ", "summary_eV": {"the lowest top over the free gas": {"r²SCAN+rVV10": -0.13, "r²SCAN": 0.22, "rev-vdW-DF2": -0.25, "PBE0-D3(BJ)": -0.13, "note": "Of the 6 bonds studied, the molecule splits at another bond first at 2 and falls apart with no barrier once it's put there at 1. The lowest start with no barrier lies about 1.3 eV over the free gas, in r²SCAN+rVV10. M and X stay bonded."}, "the barrier at the bond with the lowest top": {"r²SCAN+rVV10": 0.3, "r²SCAN": 0.3, "rev-vdW-DF2": 0.23, "PBE0-D3(BJ)": 0.41, "note": "Of the 6 bonds studied, the molecule splits at another bond first at 2 and falls apart with no barrier once it's put there at 1. M and X stay bonded."}, "the lowest energy of reaction": {"r²SCAN+rVV10": -1.6, "r²SCAN": -1.28, "rev-vdW-DF2": -1.55, "PBE0-D3(BJ)": -1.94}, "a typical top over the free gas": {"note": "Of the 3 typical bonds studied, the molecule splits at another bond first at 2."}, "a typical barrier": {"note": "Of the 3 typical bonds studied, the molecule splits at another bond first at 2."}, "a typical energy of reaction": {"r²SCAN+rVV10": 1.65, "r²SCAN": 1.98, "rev-vdW-DF2": 1.36, "PBE0-D3(BJ)": 1.28, "note": "It's over 3 bonds. The potential found a path of this reaction's own at only 6 of 24 random bonds. M and X stay bonded at 2 of them."}}, "methods_agree_on": {"the sign of the lowest energy of reaction": true, "the sign of a typical energy of reaction": true, "the order of the bonds' tops": true, "the order of their energies of reaction": true}, "bonds": [{"cell": 1, "atoms_M_and_X": [47, 86], "chosen_for": "being typical", "outcome": "By DFT, the molecule splits at another bond first, so only these products are given, as DFT relaxed them from the potential's.", "over_the_free_gas_and_the_bare_film_eV": {"products": {"r²SCAN+rVV10": 1.91, "r²SCAN": 2.26, "rev-vdW-DF2": 1.61, "PBE0-D3(BJ)": 1.56}}, "r²SCAN+rVV10": {"zero-point_energies_to_add_eV": {"products": 0.07}, "bare_film": {"M's_neighbours_Å": "Si 2.30, Si 2.35, Si 2.35, Si 2.39", "X's_neighbours_Å": "Si 2.35, Si 2.37, Si 2.40, Si 2.46", "angles_at_X_from_M_degrees": [98, 100, 102], "distances_Å": {"M–X": 2.35}, "Bader_charges": {"M": 0.03, "X": 0.05}, "gap_at_Γ_eV": {"r²SCAN+rVV10": 1.17, "PBE0-D3(BJ)": 2.23}}, "products": {"distances_Å": {"M–X": 3.81, "M–Y": 2.3, "Y–H": 4.37, "X–H": 1.5}, "Bader_charges": {"M": 0.0, "X": 0.69, "Y": -0.69, "H": -0.63}, "Y's_neighbours_Å": "Si 2.30", "gap_at_Γ_eV": {"r²SCAN+rVV10": 1.16, "PBE0-D3(BJ)": 2.24}}, "atoms_about_M_in_the_products_Å": "Si(M) 0.00 0.00 0.00; Si -1.72 0.95 1.15; Br(Y) -0.03 -1.57 1.68; Si -0.60 -1.71 -1.48; Si 1.53 1.83 -0.24; Si(X) 2.96 -1.09 2.14; Si 1.53 0.11 3.65; Si 2.36 -3.26 1.22; Si 4.26 -0.10 0.35; Si -1.26 -3.83 2.91; H(H) 4.08 -1.24 3.12; H 5.95 -2.05 2.61; Si 5.76 -3.49 2.86", "rates": {"25 °C": {"free_energy_of_reaction_eV": 2.44}, "400 °C": {"free_energy_of_reaction_eV": 3.03}, "900 °C": {"free_energy_of_reaction_eV": 3.79}}}}, {"cell": 1, "atoms_M_and_X": [99, 70], "chosen_for": "low products", "outcome": "Once put beside the bond, the molecule falls apart with no barrier. It was let go from a structure that the potential had relaxed with the molecule held together, which is no minimum, and which r²SCAN+rVV10 at 400 eV puts about 1.3 eV over the free gas. The products' lowest form is 1.20 eV under the path's own end.", "over_the_free_gas_and_the_bare_film_eV": {"products": {"r²SCAN+rVV10": -1.6, "r²SCAN": -1.28, "rev-vdW-DF2": -1.55, "PBE0-D3(BJ)": -1.94}}, "r²SCAN+rVV10": {"zero-point_energies_to_add_eV": {"products": 0.08}, "bare_film": {"M's_neighbours_Å": "Si 2.33, Si 2.38, Si 2.43, Si 2.45", "X's_neighbours_Å": "Si 2.29, Si 2.35, Si 2.40, Si 2.43", "angles_at_X_from_M_degrees": [62, 91, 119], "distances_Å": {"M–X": 2.43}, "Bader_charges": {"M": -0.12, "X": -0.11}, "gap_at_Γ_eV": {"r²SCAN+rVV10": 1.17, "PBE0-D3(BJ)": 2.23}}, "products": {"distances_Å": {"M–X": 3.48, "M–Y": 2.26, "Y–H": 5.74, "X–H": 1.5}, "Bader_charges": {"M": 0.0, "X": 0.69, "Y": -0.7, "H": -0.62}, "Y's_neighbours_Å": "Si 2.26", "gap_at_Γ_eV": {"r²SCAN+rVV10": 1.18, "PBE0-D3(BJ)": 2.25}}, "atoms_about_M_in_the_products_Å": "Si(M) 0.00 0.00 0.00; Si 1.75 -1.05 0.97; Br(Y) 0.06 1.87 1.27; Si -1.83 -1.37 -0.28; Si 0.51 0.50 -2.24; Si(X) -3.41 0.33 -0.63; Si -2.56 2.30 -1.76; Si -4.21 0.73 1.57; H(H) -4.63 -0.09 -1.39; H -4.90 -1.14 -4.08; H -7.09 -1.20 -0.45; H -7.10 -0.74 -2.80", "rates": {"25 °C": {"free_energy_of_reaction_eV": -1.06}, "400 °C": {"free_energy_of_reaction_eV": -0.45}, "900 °C": {"free_energy_of_reaction_eV": 0.32}}}}, {"cell": 1, "atoms_M_and_X": [120, 81], "chosen_for": "being typical", "outcome": "The path has one saddle. The barrier counts from another minimum of the molecule's, which lies 0.88 eV under the path's start. That minimum was found close by in another search, which may not be among these runs. M and X stay bonded in the products.", "over_the_free_gas_and_the_bare_film_eV": {"before the top": {"r²SCAN+rVV10": 0.28, "r²SCAN": 0.61, "rev-vdW-DF2": 0.22, "PBE0-D3(BJ)": 0.09}, "top": {"r²SCAN+rVV10": 1.19, "r²SCAN": 1.51, "rev-vdW-DF2": 1.01, "PBE0-D3(BJ)": 0.88}, "products": {"r²SCAN+rVV10": 0.83, "r²SCAN": 1.15, "rev-vdW-DF2": 0.65, "PBE0-D3(BJ)": 0.54}}, "barrier_eV": {"r²SCAN+rVV10": 0.91, "r²SCAN": 0.9, "rev-vdW-DF2": 0.79, "PBE0-D3(BJ)": 0.79}, "r²SCAN+rVV10": {"zero-point_energies_to_add_eV": {"before the top": 0.03, "top": -0.04, "products": 0.05}, "top's_imaginary_wavenumber_with_the_rest_of_the_film_held_per_cm": 374, "bare_film": {"M's_neighbours_Å": "H 1.51, Si 2.29, Si 2.30, Si 2.31", "X's_neighbours_Å": "Si 2.29, Si 2.30, Si 2.31, Si 2.39", "angles_at_X_from_M_degrees": [103, 113, 123], "distances_Å": {"M–X": 2.29}, "Bader_charges": {"M": 0.36, "X": -0.02}, "gap_at_Γ_eV": {"r²SCAN+rVV10": 1.17, "PBE0-D3(BJ)": 2.23}}, "before the top": {"distances_Å": {"M–X": 2.29, "M–Y": 3.85, "Y–H": 1.46, "X–H": 4.38}, "Bader_charges": {"M": 0.34, "X": -0.03, "Y": -0.19, "H": 0.12}, "Y's_neighbours_Å": "H 1.46", "gap_at_Γ_eV": {"r²SCAN+rVV10": 1.17, "PBE0-D3(BJ)": 2.23}}, "top": {"distances_Å": {"M–X": 2.37, "M–Y": 2.86, "Y–H": 1.7, "X–H": 1.87}, "Bader_charges": {"M": 0.33, "X": -0.21, "Y": -0.39, "H": -0.03}, "gap_at_Γ_eV": {"r²SCAN+rVV10": 1.11, "PBE0-D3(BJ)": 2.17}}, "products": {"distances_Å": {"M–X": 2.29, "M–Y": 2.57, "Y–H": 3.11, "X–H": 1.65}, "Bader_charges": {"M": 0.57, "X": -0.09, "Y": -0.61, "H": -0.74}, "Y's_neighbours_Å": "Si 2.57", "other_bonds_changed": {"made": {"Si–H(H)": 1}}, "gap_at_Γ_eV": {"r²SCAN+rVV10": 1.06, "PBE0-D3(BJ)": 2.11}}, "atoms_about_M_at_the_top_Å": "Si(M) 0.00 0.00 0.00; H -0.59 -1.32 -0.46; H(H) 1.73 0.60 0.53; Si -1.09 0.23 2.01; Si 0.51 1.19 -1.91; Si(X) 1.96 -1.25 0.48; Br(Y) 1.55 2.27 0.81; H 1.98 1.08 -2.11; Si 1.87 -3.01 -1.03; Si 1.66 -1.79 2.78; Si 4.18 -0.67 0.20; H 1.00 4.47 1.78; H 3.22 3.70 -0.85", "rates": {"25 °C": {"log10_prefactor_per_s": 13.6, "log10_rate_once_there_per_s": -1.8, "log10_rate_at_1_bar_per_s": -14.3, "its_range_over_the_methods": [-19.8, -9.1], "free_energy_of_reaction_eV": 1.31}, "400 °C": {"log10_prefactor_per_s": 13.0, "log10_rate_once_there_per_s": 6.2, "log10_rate_at_1_bar_per_s": -3.4, "its_range_over_the_methods": [-5.8, -1.1], "free_energy_of_reaction_eV": 1.88}, "900 °C": {"log10_prefactor_per_s": 12.8, "log10_rate_once_there_per_s": 8.9, "log10_rate_at_1_bar_per_s": 0.6, "its_range_over_the_methods": [-0.8, 1.9], "free_energy_of_reaction_eV": 2.6}}}}, {"cell": 2, "atoms_M_and_X": [93, 32], "chosen_for": "being typical", "no_result": "r²SCAN+rVV10 gave no result here. The products fell back."}, {"cell": 3, "atoms_M_and_X": [47, 63], "chosen_for": "a low top", "outcome": "The path has one saddle.", "over_the_free_gas_and_the_bare_film_eV": {"before the top": {"r²SCAN+rVV10": -0.42, "r²SCAN": -0.07, "rev-vdW-DF2": -0.47, "PBE0-D3(BJ)": -0.53}, "top": {"r²SCAN+rVV10": -0.06, "r²SCAN": 0.3, "rev-vdW-DF2": -0.2, "PBE0-D3(BJ)": -0.07}, "products": {"r²SCAN+rVV10": -0.54, "r²SCAN": -0.2, "rev-vdW-DF2": -0.66, "PBE0-D3(BJ)": -0.58}}, "barrier_eV": {"r²SCAN+rVV10": 0.36, "r²SCAN": 0.37, "rev-vdW-DF2": 0.27, "PBE0-D3(BJ)": 0.46}, "r²SCAN+rVV10": {"zero-point_energies_to_add_eV": {"before the top": 0.02, "top": -0.05, "products": 0.03}, "top's_imaginary_wavenumber_with_the_rest_of_the_film_held_per_cm": 635, "bare_film": {"M's_neighbours_Å": "Si 2.33, Si 2.33, Si 2.37, Si 2.43", "X's_neighbours_Å": "Si 2.32, Si 2.35, Si 2.36, Si 2.43", "angles_at_X_from_M_degrees": [94, 104, 126], "distances_Å": {"M–X": 2.43}, "Bader_charges": {"M": 0.02, "X": -0.02}, "gap_at_Γ_eV": {"r²SCAN+rVV10": 1.25, "PBE0-D3(BJ)": 2.33}}, "before the top": {"distances_Å": {"M–X": 2.45, "M–Y": 3.55, "Y–H": 1.44, "X–H": 2.86}, "Bader_charges": {"M": -0.02, "X": -0.09, "Y": -0.16, "H": 0.14}, "Y's_neighbours_Å": "H 1.44", "gap_at_Γ_eV": {"r²SCAN+rVV10": 1.27, "PBE0-D3(BJ)": 2.35}}, "top": {"distances_Å": {"M–X": 2.67, "M–Y": 3.14, "Y–H": 1.92, "X–H": 1.85}, "Bader_charges": {"M": 0.14, "X": -0.04, "Y": -0.5, "H": -0.33}, "gap_at_Γ_eV": {"r²SCAN+rVV10": 1.28, "PBE0-D3(BJ)": 2.36}}, "products": {"distances_Å": {"M–X": 3.26, "M–Y": 2.48, "Y–H": 2.75, "X–H": 1.62}, "Bader_charges": {"M": 0.49, "X": 0.04, "Y": -0.63, "H": -0.68}, "Y's_neighbours_Å": "Si 2.48", "other_bonds_changed": {"made": {"Si(M)–H(H)": 1}}, "gap_at_Γ_eV": {"r²SCAN+rVV10": 1.27, "PBE0-D3(BJ)": 2.35}}, "atoms_about_M_at_the_top_Å": "Si(M) 0.00 0.00 0.00; H(H) -0.67 -1.66 0.37; Si -1.81 0.93 -1.11; Si 1.36 0.04 1.88; Si 1.75 0.67 -1.44; Si(X) 0.65 -2.52 -0.59; Br(Y) -2.21 -1.64 1.51; Si 0.39 -2.10 -2.85; Si 2.99 -2.47 -0.30; Si 0.85 -4.30 0.96; H -0.97 -4.67 -1.50; H -3.34 -3.97 2.38", "rates": {"25 °C": {"log10_prefactor_per_s": 13.6, "log10_rate_once_there_per_s": 7.5, "log10_rate_at_1_bar_per_s": 7.1, "its_range_over_the_methods": [1.4, 9.0], "free_energy_of_reaction_eV": -0.09}, "400 °C": {"log10_prefactor_per_s": 12.8, "log10_rate_once_there_per_s": 10.1, "log10_rate_at_1_bar_per_s": 6.6, "its_range_over_the_methods": [3.9, 7.7], "free_energy_of_reaction_eV": 0.44}, "900 °C": {"log10_prefactor_per_s": 12.6, "log10_rate_once_there_per_s": 11.1, "log10_rate_at_1_bar_per_s": 6.5, "its_range_over_the_methods": [5.0, 7.2], "free_energy_of_reaction_eV": 1.12}}}}, {"cell": 3, "atoms_M_and_X": [47, 112], "chosen_for": "a low top", "outcome": "The path has one saddle. M and X stay bonded in the products.", "over_the_free_gas_and_the_bare_film_eV": {"before the top": {"r²SCAN+rVV10": -0.43, "r²SCAN": -0.08, "rev-vdW-DF2": -0.48, "PBE0-D3(BJ)": -0.54}, "top": {"r²SCAN+rVV10": -0.13, "r²SCAN": 0.22, "rev-vdW-DF2": -0.25, "PBE0-D3(BJ)": -0.13}, "products": {"r²SCAN+rVV10": -0.39, "r²SCAN": -0.05, "rev-vdW-DF2": -0.49, "PBE0-D3(BJ)": -0.5}}, "barrier_eV": {"r²SCAN+rVV10": 0.3, "r²SCAN": 0.3, "rev-vdW-DF2": 0.23, "PBE0-D3(BJ)": 0.41}, "r²SCAN+rVV10": {"zero-point_energies_to_add_eV": {"before the top": 0.01, "top": -0.03, "products": 0.05}, "top's_imaginary_wavenumber_with_the_rest_of_the_film_held_per_cm": 354, "bare_film": {"M's_neighbours_Å": "Si 2.33, Si 2.33, Si 2.37, Si 2.43", "X's_neighbours_Å": "Si 2.33, Si 2.38, Si 2.43, Si 2.47", "angles_at_X_from_M_degrees": [89, 111, 134], "distances_Å": {"M–X": 2.33}, "Bader_charges": {"M": 0.02, "X": 0.1}, "gap_at_Γ_eV": {"r²SCAN+rVV10": 1.25, "PBE0-D3(BJ)": 2.33}}, "before the top": {"distances_Å": {"M–X": 2.35, "M–Y": 3.54, "Y–H": 1.46, "X–H": 2.49}, "Bader_charges": {"M": -0.03, "X": 0.02, "Y": -0.2, "H": 0.12}, "Y's_neighbours_Å": "H 1.46", "gap_at_Γ_eV": {"r²SCAN+rVV10": 1.27, "PBE0-D3(BJ)": 2.34}}, "top": {"distances_Å": {"M–X": 2.51, "M–Y": 3.19, "Y–H": 2.02, "X–H": 1.76}, "Bader_charges": {"M": 0.22, "X": 0.25, "Y": -0.56, "H": -0.57}, "other_bonds_changed": {"made": {"Si(M)–H(H)": 1}}, "gap_at_Γ_eV": {"r²SCAN+rVV10": 1.27, "PBE0-D3(BJ)": 2.33}}, "products": {"distances_Å": {"M–X": 2.82, "M–Y": 2.46, "Y–H": 2.66, "X–H": 1.55}, "Bader_charges": {"M": 0.54, "X": 0.39, "Y": -0.63, "H": -0.74}, "Y's_neighbours_Å": "Si 2.46", "other_bonds_changed": {"made": {"Si(M)–H(H)": 1}}, "gap_at_Γ_eV": {"r²SCAN+rVV10": 1.28, "PBE0-D3(BJ)": 2.35}}, "atoms_about_M_at_the_top_Å": "Si(M) 0.00 0.00 0.00; H(H) -1.71 0.19 0.29; Si 1.25 0.25 1.91; Si 1.61 0.94 -1.45; Si 0.54 -2.27 -0.59; Si(X) -1.89 1.16 -1.17; Si 2.92 -0.06 0.26; Br(Y) -2.53 -1.10 1.61; Si -1.73 -0.62 -2.87; Si -1.42 3.48 -1.31; Si -4.18 1.62 -0.48; H -4.16 2.43 -1.76; H -3.43 -3.71 2.34; H -4.82 -0.71 3.45", "rates": {"25 °C": {"log10_prefactor_per_s": 12.8, "log10_rate_once_there_per_s": 7.7, "log10_rate_at_1_bar_per_s": 7.6, "its_range_over_the_methods": [2.3, 8.9], "free_energy_of_reaction_eV": 0.1}, "400 °C": {"log10_prefactor_per_s": 12.3, "log10_rate_once_there_per_s": 10.1, "log10_rate_at_1_bar_per_s": 6.9, "its_range_over_the_methods": [4.3, 7.8], "free_energy_of_reaction_eV": 0.65}, "900 °C": {"log10_prefactor_per_s": 12.2, "log10_rate_once_there_per_s": 10.9, "log10_rate_at_1_bar_per_s": 6.7, "its_range_over_the_methods": [5.1, 7.2], "free_energy_of_reaction_eV": 1.35}}}}, {"cell": 3, "atoms_M_and_X": [65, 18], "chosen_for": "being typical", "outcome": "By DFT, the molecule splits at another bond first, so only these products are given, as DFT relaxed them from the potential's. M and X stay bonded in the products.", "over_the_free_gas_and_the_bare_film_eV": {"products": {"r²SCAN+rVV10": 2.21, "r²SCAN": 2.54, "rev-vdW-DF2": 1.81, "PBE0-D3(BJ)": 1.75}}, "r²SCAN+rVV10": {"zero-point_energies_to_add_eV": {"products": 0.05}, "bare_film": {"M's_neighbours_Å": "Si 2.29, Si 2.31, Si 2.31, Si 2.40", "X's_neighbours_Å": "Si 2.31, Si 2.33, Si 2.34, Si 2.36", "angles_at_X_from_M_degrees": [100, 103, 109], "distances_Å": {"M–X": 2.31}, "Bader_charges": {"M": 0.04, "X": 0.01}, "gap_at_Γ_eV": {"r²SCAN+rVV10": 1.25, "PBE0-D3(BJ)": 2.33}}, "products": {"distances_Å": {"M–X": 2.29, "M–Y": 2.81, "Y–H": 3.27, "X–H": 1.64}, "Bader_charges": {"M": 0.4, "X": -0.12, "Y": -0.59, "H": -0.73}, "other_bonds_changed": {"made": {"Si–Br(Y)": 1, "Si–H(H)": 1}}, "gap_at_Γ_eV": {"r²SCAN+rVV10": 0.95, "PBE0-D3(BJ)": 2.0}}, "atoms_about_M_in_the_products_Å": "Si(M) 0.00 0.00 0.00; Si 1.91 0.19 -1.21; Si(X) 1.09 -0.63 1.92; Si -0.24 2.26 0.54; Si -1.60 -1.73 -0.74; H(H) -0.30 -1.45 2.21; Br(Y) -2.68 0.29 0.81; Si 2.33 -2.49 1.30; Si -1.80 2.37 2.31; Si 1.96 1.15 3.21; Si -1.25 -1.54 3.49; Si -3.60 -2.40 0.48; H 3.41 0.85 3.02; Si -4.19 2.32 2.12; Si -0.22 -3.57 4.10", "rates": {"25 °C": {"free_energy_of_reaction_eV": 2.71}, "400 °C": {"free_energy_of_reaction_eV": 3.3}, "900 °C": {"free_energy_of_reaction_eV": 4.04}}}}], "run_times": ["r²SCAN+rVV10 relaxation of the film alone, in VASP, 3 runs (120 atoms): 260 to 339 s each on 16 vCPUs (AMD EPYC, Intel Xeon).", "a search for the reaction's paths with the learned potential PET-MAD and D3(BJ), 3 runs (122 atoms): 7,727 to 15,462 s each on 8 vCPUs (AMD EPYC).", "r²SCAN+rVV10 search for the saddle and its two sides, in VASP, with the learned potential PET-MAD choosing the steps, 7 runs (122 atoms): 735 to 5,485 s each on 16 vCPUs (AMD EPYC, Intel Xeon).", "r²SCAN+rVV10 relaxation of the products, in VASP, with the learned potential PET-MAD choosing the steps, 7 runs (122 atoms): 280 to 990 s each on 16 vCPUs (AMD EPYC, Intel Xeon).", "r²SCAN+rVV10 relaxation of the film once the gas is taken out, in VASP, with the learned potential PET-MAD choosing the steps, 6 runs (120 atoms): 233 to 548 s each on 16 vCPUs (AMD EPYC, Intel Xeon).", "a search for the molecule's other poses with the learned potential PET-MAD and D3(BJ), 3 runs (122 atoms): 50 to 85 s each on 4 vCPUs (AMD EPYC, Intel Xeon).", "single points in r²SCAN+rVV10, then rev-vdW-DF2, then r²SCAN, then PBE0-D3(BJ), in VASP, 15 runs (2 to 122 atoms): 338 to 2,969 s each on 16 vCPUs (AMD EPYC, Intel Xeon).", "r²SCAN+rVV10 vibrations of the reacting atoms, by finite differences, in VASP, 18 runs (120 to 122 atoms): 984 to 2,407 s each on 16 vCPUs (AMD EPYC, Intel Xeon).", "r²SCAN+rVV10 single points with no spin, opposed spins and as a triplet, in VASP, 9 runs (122 atoms): 792 to 2,520 s each on 16 vCPUs (AMD EPYC, Intel Xeon).", "r²SCAN+rVV10 relaxation and vibrations of the free gas, in VASP (2 atoms): 370 s on 16 vCPUs (AMD EPYC)."]}